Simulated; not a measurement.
{"formula": "TaW", "space_group": "P2_1/m", "property": "electron–phonon coupling and superconductivity", "method": {"name": "Harmonic phonons and their coupling to the electrons by linear response in PBEsol, with spin–orbit coupling, and then the isotropic Eliashberg equations, with an assumed μ* of 0.13, the conventional value (arXiv:cond-mat/9604124), which we take at the phonons' root mean square energy", "program": "dft", "known_error": "In our tests on 11 heavy superconductors it gave 0.4 to 3.4 times the measured transition temperatures, and typically 0.8 times."}, "notes": ["The mesh of phonons stands for a supercell 11 Å wide. The electrons' smearing of 0.4 eV, with which the phonons were calculated, can hide a weak charge-density wave. For the sums over the Fermi surface, the phonons and their coupling were interpolated onto a much denser mesh.", "With an eighth of the points on the mesh for the Fermi surface, λ comes out within 1%, and the transition within 0.1 K. The full mesh's density of states is within 3% of the converged one. The phonons' own mesh wasn't refined. At q = (0, 0, 0.5), q = (0, 0.5, 0.5), q = (0.5, 0, 0) and q = (0.5, 0.5, 0) in the reciprocal axes of the cell that is given, where a distortion would double the primitive cell, the phonons are merely interpolated, so an instability there could be missed.", "A transition temperature of zero means that none was found down to 0.1 K.", "Our own script gets the gap at 0 K, which is Δ and not 2Δ, from the isotropic transition by Mitrović's fit, the coherence length from that gap, and the penetration depth from λ and the plasma energy, as means over directions for a crystal without defects.", "It's in PBEsol since we don't run r²SCAN's linear response with spin–orbit coupling."], "caution": "Some of these results are doubtful; see the notes after them.", "values": {"electron_phonon_coupling_lambda": 0.37, "lambda_by_the_element_that_moves": {"Ta": 0.19, "W": 0.19}, "three_lowest_branches_share_of_lambda_percent": 34, "most_strongly_coupled_share_of_the_zone_that_gives_half_of_lambda_percent": 40, "superconducting_temperature_K": 0.16, "superconducting_temperature_at_other_mu_star_K": {"0.10": 0.46, "0.16": 0}, "superconducting_temperature_anisotropic_K": 0.19, "superconducting_temperature_by_mcmillans_formula_K": 0.19, "superconducting_temperature_by_allen_and_dynes_formula_K": 0.19, "superconducting_gap_meV": 0.025, "london_penetration_depth_nm": 32, "coherence_length_nm": 4100, "sommerfeld_coefficient_with_phonon_enhancement_mJ_per_K2_per_mol_of_formula_units": 4.9, "states_of_both_spins_at_fermi_level_per_eV_per_atom": 0.76, "plasma_energy_eV": 7.3, "root_mean_square_fermi_speed_1e6_m_per_s": 0.66, "coupling_weighted_logarithmic_mean_phonon_energy_meV": 16, "coupling_weighted_root_mean_square_phonon_energy_meV": 18, "lambda_times_mean_square_phonon_energy_meV2": 120, "phonon_energy_below_which_half_of_lambda_lies_meV": 18, "highest_phonon_energy_meV": 26}, "structure": {"cell": {"a": 2.82, "b": 4.554, "c": 5.325, "beta": 100.76}, "sites": [["Ta", "2e", 0.1326, 0.25, 0.373], ["W", "2e", 0.6193, 0.25, 0.8777]], "relaxed_in": "r²SCAN", "starting_structure": "a calculated one from the Alexandria database"}, "ground_state": {"method": "r²SCAN", "program": "dft", "energy_above_hull_meV_per_atom": 40, "magnetic_order": "none"}, "notes_on_the_results": {"notes": ["The values aren't for the structure given, but for the one to which it relaxes again in PBEsol without spin–orbit coupling, where its volume is 1.7% smaller.", "The anisotropic transition temperature is from equations that let the gap vary over the Fermi surface, and follow the density of states away from the Fermi level. At a quarter of that temperature, the middle 90% of the states at the Fermi level have gaps of 0.020 to 0.034 meV, a spread of 50% of their mean. With a transition under 1 K, that spread is unsure, and isn't among the values.", "The remaining notes are on the crystal's structure and ground state.", "The crystal lies 40 meV per atom above another structure of this formula, one from OQMD in space group Imma."]}, "run_times": {"this_property": ["PBEsol single point (4 atoms, 128 k-points): 6 s on 4 vCPUs (Intel Xeon).", "PBEsol relaxation (4 atoms, 520 k-points, 7 steps): 18 s on 4 vCPUs (Intel Xeon).", "PBEsol relaxation (4 atoms, 3,432 k-points, 7 steps): 23 s on 16 vCPUs (Intel Xeon).", "PBEsol+SOC DFPT electron–phonon coupling with its ground state, Boltzmann resistivity and Eliashberg equations (4 atoms, 432 k-points, 16-point q-mesh, 8,192-point fine k- and q-mesh): 74 min on 60 vCPUs (Intel Xeon).", "Together these used 74 vCPU-hours."]}}